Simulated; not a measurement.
{"subject": "4H-SiC with In on 2.08% of the Si sites (1.0×10²¹ cm⁻³)", "series": ["Dopants on 2.08% of the Si sites of 4H-SiC (1.0×10²¹ cm⁻³)", "In on Si in 4H-SiC"], "host": {"name": "4H-SiC", "space_group": "P6_3mc", "conventional_vectors_ang": {"a": [1.539, -2.665, 0.0], "b": [-3.078, 0.0, 0.0], "c": [0.0, 0.0, -10.077]}, "about": "Its lattice was relaxed beforehand in our DFT code, with r²SCAN.", "conduction_edge_at": "M", "valence_edge_at": "Γ"}, "cell": {"about": "One neutral dopant in a periodic cell with the undoped lattice, so the dopants form an ordered array, all of them substitutional, with no pairs, clusters or compensating defects. It doesn't show whether so much can be dissolved, or how much of it would be active in a real sample. In particular, one neutral dopant can't form a negative DX centre by taking another's electron.", "formula": "Si47C48In", "nearest_dopants_apart_ang": 10.1, "vectors_ang": [[0.0, 0.0, -10.077], [-9.233, -5.331, 0.0], [-9.233, 5.331, 0.0]]}, "structure": {"method": "r²SCAN in VASP 6.6.1 (our patched build), on a k-mesh of 3×3×3, through Γ, with our own optimiser. PBEsol first relaxed 12 starts with no symmetry in a cell of 72 atoms: the dopant on each of the 2 distinct sites, and on the best one or two, with its neighbours moved out or in, with a bond broken in either of two ways, and shaken. r²SCAN then relaxed the lowest few there, each with the symmetry that it nearly had, and the best once more with no symmetry and a bond stretched. The lowest, and up to three others that might be lower at this concentration, were then relaxed in this cell. A form with less symmetry is taken only if it's lower by about 0.03 eV. In r²SCAN, a dopant whose valence differs from the replaced atom's began with a moment, and unless one is given lost it, or was lower without it. A hybrid's own relaxation, which wasn't run, might trap a carrier that this leaves free.", "site": "Si 2b, beside 4 C (hexagonal)", "point_group": "3m", "keeps_the_site's_symmetry": true, "dopant's_move_ang": 0.01, "bonds_ang": ["C 2.121", "C 2.126", "C 2.126", "C 2.126"], "the_replaced_atom's_bonds_ang": ["C 1.886", "C 1.886", "C 1.886", "C 1.895"], "atoms_near_the_dopant_ang": ["In 0.000 0.000 0.000", "C 0.000 0.000 2.121", "C 1.732 1.000 -0.720", "C -1.732 1.000 -0.720", "C 0.000 -2.000 -0.720", "Si -3.112 0.017 -0.014", "Si 1.541 -2.704 -0.014", "Si -1.541 -2.704 -0.014", "Si 1.571 2.686 -0.014", "Si -1.571 2.686 -0.014", "Si 3.112 0.017 -0.014", "Si 1.546 0.892 2.555", "Si -1.546 0.892 2.555", "Si 0.000 -1.785 2.555", "Si 1.570 0.906 -2.549", "Si -1.570 0.907 -2.549", "Si 0.000 -1.813 -2.549", "C 3.069 -1.772 -0.638", "C -3.069 -1.772 -0.638", "C 0.000 3.544 -0.638", "C -3.077 0.005 1.886", "C 1.535 -2.667 1.886", "C 1.543 2.663 1.886", "C -1.543 2.663 1.886", "C 3.077 0.005 1.886", "C -1.535 -2.667 1.886", "C 1.538 -0.888 -3.145", "C -1.539 -0.888 -3.145", "C 0.000 1.777 -3.145"], "other_forms": [{"energy_over_it_eV": 0.05, "site": "Si 2a, beside 4 C (quasi-cubic)", "point_group": "3m", "keeps_the_site's_symmetry": true, "dopant's_move_ang": 0.01, "bonds_ang": ["C 2.123", "C 2.127", "C 2.127", "C 2.127"]}], "notes": ["Another site or form lies close, and the other methods might prefer it."]}, "lattice_strain": {"method": "r²SCAN in VASP 6.6.1 (our patched build): the doped cell's stress, less the undoped cell's and corrected for the plane waves' cutoff and the forces left on its atoms, over the host's stiffness. This is the strain that would free the cell, to first order, averaged over the dopant's orientations. It includes the free carriers' own effect. The bands below are at the undoped lattice, and the gap's further change is the undoped host's under this strain, in r²SCAN.", "known_error": "Against measured lattices, for 17 dopants in Si, Ge, diamond, GaAs, GaSb and two oxides, the median error in the strain over the dopants' density was 0.25 Å³, or 9%, with every sign right, which passed our check. In those oxides, Nb's in SrTiO₃ was 1% too large, and Sn's in In₂O₃ 37% too small. It has no layered host.", "mean_linear_strain_percent": 0.353, "by_axis_percent": {"across c": 0.332, "along c": 0.394}, "linear_strain_over_the_dopants'_density_ang3": 3.5, "gap's_further_change_eV": -0.009}, "bands": {"method": "Each method is a self-consistent run in VASP 6.6.1 (our patched build) on the structure above, with a Gaussian smearing of 0.08 eV and no spin–orbit coupling. Our own script unfolds its orbitals by projecting them on the host's Bloch states. A doped cell's band edge is where most of the weight of the host's edge state has gone, so the dopant's own states may lie in the gap beyond it. Where the dopant splits degenerate states, an edge or valley is the mean of those that fold onto one k-point of the cell. Changes are from the same cell with no dopant, and an edge's own shift is against the mean potential at the cores of the host's atoms beyond the dopant's neighbours. A share on an atom is that of the weight within all the atoms' spheres. Carriers count as free where over half of their orbital (or 35%, if that gives a whole number of them) lies on the host's few states nearest the edge, or nearly all on its nearest dozen, and the edge itself holds some. Two filled orbitals that share one such state evenly count as one. The plane waves reach 430 eV, with the PAW files C_GW, In_d_GW and Si_GW. The undoped host's Fermi surface for that many carriers comes from fine k-meshes of its primitive cell, in the same method, at 0 K, and gives the rigid bands' values. The unfolded band's shift and slope at 2 pairs of k-points then give the values with the dopant, and those with the same carriers in a uniform background in its place. Those points lie away from the array's Bragg planes, on HSE06's surface for the nearest of 0.5, 1, 2 or 3 carriers in the cell. An ordered array also slows an orbital just by mixing in the host's states that it folds nearby, as a random alloy wouldn't. So the slope is divided by that which the same mixture of up to 14 of the nearest would have in the rigid bands. The Fermi level and the edges keep the array's repulsion between those states, except among nearly level ones, whose mean is taken. The optical mass is ne²/ε₀ωp², with ωp unscreened, so a measured plasma edge lies lower by about √ε∞. It has no enhancement by phonons. None of these functionals has the carriers' dynamical screening, which narrows a real doped crystal's gap, and only the hybrid has part of their exchange. Levels are from the doped cell's valence edge, and their ranges are over the k-points that were run. The dopant's own are the states with over a quarter of their weight on it, within the energies that were looked at. For these levels, an edge that isn't well defined is taken as the undoped cell's, aligned by the potential at the cores, or, in a cell with no free carriers or partly filled band, as its lowest empty level, if that is higher.", "known_error": "The masses missed our check against measured plasma energies: for 10 pairs of host and dopant, HSE06's median error was 32%, and the meta-GGAs' 19 to 34%. In HSE06, Mo in In₂O₃ got no mass, and counts as a miss. P in Ge was within 1%, Sn in In₂O₃ about 10% too light, C in GaAs 45% too heavy, and Nb in SrTiO₃ 65% too light. Two labs' masses for Al in ZnO themselves differ by a factor of 1.8. The rise of the absorption edge, or of the Fermi level over the valence edge, missed our check: for 10 donors in oxides and GaN, HSE06's was always above the measured one, by a median of 0.24 eV, or 82%, and the meta-GGAs' by 0.23 to 0.29 eV. It had the right order in 39 of the 41 pairs of one lab's samples that differ by over 0.05 eV. The gap's narrowing by carriers missed our check: for Si in β-Ga₂O₃ and Zn in GaAs, HSE06 gave only about 12% of that inferred from measurements, and the meta-GGAs about 5%. Which of a dopant's carriers are bound, and its own levels, weren't checked against measurements, and one dopant in a cell can't be a mixture of charge states. Mo on 6.25% of In₂O₃'s In sites has no free electrons here in HSE06, though measured Mo-doped films have 2 to 5×10²⁰ cm⁻³. In our tests on F in ZnO and Al in Si, a cutoff of 620 eV with finer grids moved the meta-GGAs' change of gap, Fermi level and mass by at most 1%. For Al in 54 atoms of Si, a finer k-mesh moved HSE06's by 3%, 1% and under 1%. The array's shape matters. For 147 dopants in two shapes of cell, scaled to one concentration, r²SCAN's change of gap differed by a median of 0.012 eV (28% of it), and for one in ten by over 0.04 eV, or more than its own size. Between two shapes of cell, for 120 donors and acceptors in r²SCAN, the dopant's effect on the Fermi level differed by a median of 0.006 eV (2% of its depth), and for one in ten by over 0.04 eV (9%). Its effect on the mass differed by under 4% of the mass for nine in ten.", "HSE06, a screened hybrid": {"k_mesh": "2×2×2, shifted off Γ", "spin": "It was started with a moment, and the array's moments are all parallel. An edge's level is the two spins' mean.", "outcome": "The dopant mixes so strongly with the host's valence band that its holes are neither clearly free nor clearly bound, so they are given no number, Fermi level or mass.", "moment_bohr_magnetons": {"in_the_dopant's_sphere": 0.05, "in_its_neighbours'": 0.21}, "undoped_gap_eV": 3.136, "conduction_edge": {"shift_eV": 0.073, "weight_kept_percent": 97, "on_the_dopant_percent": 1.2, "split_in_the_minority_spin_between": [{"shift_eV": 0.021, "weight_percent": 28}, {"shift_eV": 0.07, "weight_percent": 57}, {"shift_eV": 0.223, "weight_percent": 7}], "minority_spin_over_majority_eV": 0.006}, "valence_edge": {"note": "It isn't well defined, since the dopant spreads its weight over levels that lie well apart.", "split_in_the_minority_spin_between": [{"shift_eV": -0.305, "weight_percent": 29}, {"shift_eV": 0.266, "weight_percent": 67}]}, "valence_band_at_the_level_that_one_hole_for_each_dopant_would_reach": {"slope_over_the_undoped_band's": 0.79, "at_each_pair_of_k_points": [0.81, 0.77], "with_only_the_seven_nearest_put_down_to_the_array": 0.77, "with_the_array's_own_slowing": 0.69, "weight_kept_percent": 66, "on_the_dopant_percent": 7.1, "mostly_in_its_shell": "p", "on_the_replaced_atom_when_undoped_percent": 0.5}, "impurity_bands_in_the_gap": [{"spin": "minority", "mean_eV": 0.09, "range_eV": [0.05, 0.27], "filled_percent": 41, "on_the_dopant_percent": 11, "on_its_neighbours_percent": 29, "can_hold_electrons": 1}], "energies_looked_at_eV": [-1.1, 6.7]}, "r²SCAN, a meta-GGA": {"k_mesh": "5×5×5, through Γ", "spin": "It was started with a moment, and lost it.", "outcome": "Each dopant gives 1 free hole to the host's valence band, or 1.0×10²¹ cm⁻³.", "undoped_gap_eV": 2.605, "gap_change_eV": -0.037, "conduction_edge": {"shift_eV": 0.08, "weight_kept_percent": 97, "on_the_dopant_percent": 1.1, "split_between": [{"shift_eV": 0.015, "weight_percent": 27}, {"shift_eV": 0.065, "weight_percent": 55}, {"shift_eV": 0.246, "weight_percent": 9}]}, "valence_edge": {"shift_eV": 0.117, "weight_kept_percent": 77, "on_the_dopant_percent": 5.6, "split_between": [{"shift_eV": -0.357, "weight_percent": 19}, {"shift_eV": 0.118, "weight_percent": 77}]}, "free_holes": {"with_the_dopant": {"fermi_level_below_the_valence_edge_eV": 0.115, "fermi_level_below_the_conduction_edge_eV": 2.683, "optical_mass_in_electron_masses": 1.46, "unscreened_plasma_energy_eV": 0.974}, "undoped_in_a_uniform_background": {"gap_change_eV": 0.025, "fermi_level_below_the_valence_edge_eV": 0.162, "optical_mass_in_electron_masses": 1.08, "unscreened_plasma_energy_eV": 1.14}, "undoped_with_rigid_bands": {"fermi_level_below_the_valence_edge_eV": 0.163, "optical_mass_in_electron_masses": 1.08, "optical_mass_by_axis": {"across c": 1.11, "along c": 1.01}, "unscreened_plasma_energy_eV": 1.14, "states_at_the_fermi_level_per_eV_cm3": 9.3e+21}, "rigid_bands'_change_with_spin_orbit_coupling": {"fermi_level's_depth_eV": 0.004, "optical_mass_percent": 0}}, "band_at_the_fermi_surface": {"slope_over_the_undoped_band's": 0.73, "at_each_pair_of_k_points": [0.75, 0.72], "with_only_the_seven_nearest_put_down_to_the_array": 0.72, "with_the_array's_own_slowing": 0.64, "weight_kept_percent": 64, "on_the_dopant_percent": 7.6, "mostly_in_its_shell": "p", "on_the_replaced_atom_when_undoped_percent": 0.5}, "notes": ["It may also have a state with a moment, as another method does. Their energies weren't compared.", "The mass with the dopant is rough, and may change much with the cell, since the band keeps only 64% of its weight at the sampled k-points."]}, "TASK, a meta-GGA made for band gaps": {"k_mesh": "5×5×5, through Γ", "spin": "It was started with a moment, and lost it.", "outcome": "Each dopant gives 1 free hole to the host's valence band, or 1.0×10²¹ cm⁻³.", "undoped_gap_eV": 2.954, "gap_change_eV": -0.041, "conduction_edge": {"shift_eV": 0.082, "weight_kept_percent": 97, "on_the_dopant_percent": 1.2, "split_between": [{"shift_eV": 0.025, "weight_percent": 29}, {"shift_eV": 0.074, "weight_percent": 60}]}, "valence_edge": {"shift_eV": 0.123, "weight_kept_percent": 77, "on_the_dopant_percent": 5.4, "split_between": [{"shift_eV": -0.374, "weight_percent": 19}, {"shift_eV": 0.127, "weight_percent": 77}]}, "free_holes": {"with_the_dopant": {"fermi_level_below_the_valence_edge_eV": 0.119, "fermi_level_below_the_conduction_edge_eV": 3.033, "optical_mass_in_electron_masses": 1.38, "unscreened_plasma_energy_eV": 1.01}, "undoped_in_a_uniform_background": {"gap_change_eV": 0.027, "fermi_level_below_the_valence_edge_eV": 0.167, "optical_mass_in_electron_masses": 1.02, "unscreened_plasma_energy_eV": 1.17}, "undoped_with_rigid_bands": {"fermi_level_below_the_valence_edge_eV": 0.168, "optical_mass_in_electron_masses": 1.02, "optical_mass_by_axis": {"across c": 1.06, "along c": 0.941}, "unscreened_plasma_energy_eV": 1.17, "states_at_the_fermi_level_per_eV_cm3": 9e+21}}, "band_at_the_fermi_surface": {"slope_over_the_undoped_band's": 0.74, "at_each_pair_of_k_points": [0.76, 0.73], "with_only_the_seven_nearest_put_down_to_the_array": 0.73, "with_the_array's_own_slowing": 0.65, "weight_kept_percent": 65, "on_the_dopant_percent": 7.3, "mostly_in_its_shell": "p", "on_the_replaced_atom_when_undoped_percent": 0.5}, "notes": ["It may also have a state with a moment, as another method does. Their energies weren't compared.", "The mass with the dopant is rough, and may change much with the cell, since the band keeps only 65% of its weight at the sampled k-points."]}, "LAK, a meta-GGA made for gaps and bonding": {"k_mesh": "5×5×5, through Γ", "spin": "It was started with a moment, and the array's moments are all parallel. An edge's level is the two spins' mean.", "outcome": "Each dopant gives 1 free hole to the host's valence band, or 1.0×10²¹ cm⁻³.", "undoped_gap_eV": 3.008, "gap_change_eV": -0.065, "conduction_edge": {"shift_eV": 0.072, "weight_kept_percent": 97, "on_the_dopant_percent": 1.2, "split_in_the_minority_spin_between": [{"shift_eV": 0.013, "weight_percent": 28}, {"shift_eV": 0.062, "weight_percent": 57}, {"shift_eV": 0.236, "weight_percent": 8}], "minority_spin_over_majority_eV": 0.001}, "valence_edge": {"shift_eV": 0.137, "weight_kept_percent": 72, "on_the_dopant_percent": 6.4, "split_in_the_minority_spin_between": [{"shift_eV": -0.33, "weight_percent": 24}, {"shift_eV": 0.153, "weight_percent": 72}], "minority_spin_over_majority_eV": 0.032}, "free_holes": {"with_the_dopant": {"fermi_level_below_the_valence_edge_eV": 0.111, "fermi_level_below_the_conduction_edge_eV": 3.053, "optical_mass_in_electron_masses": 1.52, "unscreened_plasma_energy_eV": 0.957}, "undoped_in_a_uniform_background": {"gap_change_eV": 0.026, "fermi_level_below_the_valence_edge_eV": 0.165, "optical_mass_in_electron_masses": 1.07, "unscreened_plasma_energy_eV": 1.14}, "undoped_with_rigid_bands": {"fermi_level_below_the_valence_edge_eV": 0.165, "optical_mass_in_electron_masses": 1.06, "optical_mass_by_axis": {"across c": 1.11, "along c": 0.988}, "unscreened_plasma_energy_eV": 1.14, "states_at_the_fermi_level_per_eV_cm3": 9.2e+21}}, "band_at_the_fermi_surface": {"slope_over_the_undoped_band's": 0.71, "at_each_pair_of_k_points": [0.73, 0.69], "with_only_the_seven_nearest_put_down_to_the_array": 0.69, "with_the_array's_own_slowing": 0.6, "weight_kept_percent": 60, "on_the_dopant_percent": 8.6, "mostly_in_its_shell": "p", "on_the_replaced_atom_when_undoped_percent": 0.6}, "notes": ["The mass with the dopant is rough, and may change much with the cell, since the band keeps only 58% of its weight at the sampled k-points."]}}, "run_times": ["PBEsol relaxation of a doped cell in VASP, 12 runs (72 atoms): 150 to 510 s each on 8 vCPUs (AMD EPYC, Intel Xeon).", "r²SCAN relaxation of a doped cell in VASP, 6 runs (72 to 96 atoms): 509 to 2,276 s each on 32 vCPUs (AMD EPYC, Intel Xeon).", "r²SCAN bands of the doped cell in VASP, 2 runs (96 atoms): 1,127 to 1,674 s each on 32 vCPUs (AMD EPYC, Intel Xeon).", "r²SCAN stress of the doped cell in VASP (96 atoms): 2,409 s on 32 vCPUs (AMD EPYC).", "r²SCAN stress of the undoped cell in VASP (96 atoms): 1,044 s on 32 vCPUs (AMD EPYC).", "r²SCAN bands of the undoped cell in VASP (96 atoms): 887 s on 32 vCPUs (AMD EPYC).", "r²SCAN bands of the undoped cell with carriers in a uniform background in VASP (96 atoms): 782 s on 32 vCPUs (AMD EPYC).", "TASK bands of the doped cell in VASP (96 atoms): 1,836 s on 32 vCPUs (AMD EPYC).", "TASK bands of the undoped cell in VASP (96 atoms): 1,209 s on 32 vCPUs (Intel Xeon).", "TASK bands of the undoped cell with carriers in a uniform background in VASP (96 atoms): 493 s on 32 vCPUs (AMD EPYC).", "LAK bands of the doped cell in VASP (96 atoms): 1,621 s on 32 vCPUs (AMD EPYC).", "LAK bands of the undoped cell in VASP (96 atoms): 671 s on 32 vCPUs (AMD EPYC).", "LAK bands of the undoped cell with carriers in a uniform background in VASP (96 atoms): 738 s on 32 vCPUs (AMD EPYC).", "HSE06 bands of the doped cell in VASP (96 atoms): 10,015 s on 32 vCPUs (AMD EPYC).", "HSE06 bands of the undoped cell in VASP (96 atoms): 3,278 s on 32 vCPUs (AMD EPYC).", "HSE06 bands of the undoped cell with carriers in a uniform background in VASP (96 atoms): 2,659 s on 32 vCPUs (AMD EPYC)."]}